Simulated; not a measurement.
{"formula": "C2H9ClFeN3O3S", "space_group": "P-1", "property": "Mössbauer parameters", "of": {"nucleus": "57Fe"}, "method": {"name": "r²SCAN+rVV10", "program": "dft", "known_error": "In our tests its isomer shifts missed 37 measured ones by 0.07 mm/s on average, and its splittings were typically a quarter off, but far more in FeSi, FeP and FeSe and where d orbitals are nearly degenerate."}, "notes": ["The parameters are for atoms at rest. Velocities are for the γ ray of 14.41 keV. The splitting has the sign of eQVzz, for the excited level's tabulated quadrupole moment Q of +160 mb (Stone, IAEA, INDC(NDS)-0833, 2021).", "The isomer shift is against α-iron, at room temperature, from the density at the nucleus by a straight line that is fitted to the measured shifts of 37 sites."], "caution": "The crystal's structure or ground state is in some doubt; see the notes after the results.", "structure": {"cell": {"a": 6.464, "b": 7.87, "c": 9.546, "alpha": 106.98, "beta": 90.64, "gamma": 113.1}, "sites": [["Fe", "2i", 0.0329, 0.3408, 0.4465], ["C", "2i", 0.252, 0.6566, 0.2782], ["C", "2i", 0.3349, 0.8683, 0.2849], ["O", "2i", 0.0891, 0.9011, 0.8472], ["O", "2i", 0.1615, 0.3384, 0.9516], ["O", "2i", 0.2059, 0.1784, 0.6149], ["N", "2i", 0.0451, 0.7891, 0.7281], ["N", "2i", 0.1433, 0.263, 0.555], ["N", "2i", 0.2875, 0.8773, 0.1351], ["H", "2i", 0.0772, 0.5715, 0.2234], ["H", "2i", 0.112, 0.806, 0.0986], ["H", "2i", 0.2654, 0.3127, 0.0088], ["H", "2i", 0.247, 0.9429, 0.3583], ["H", "2i", 0.2573, 0.4363, 0.9094], ["H", "2i", 0.3592, 0.5898, 0.2197], ["H", "2i", 0.3478, 1.0216, 0.1376], ["H", "2i", 0.3644, 0.8098, 0.0566], ["H", "2i", 0.5168, 0.9484, 0.323], ["S", "2i", 0.2708, 0.6382, 0.4639], ["Cl", "2i", 0.4709, 0.6836, 0.8479]], "relaxed_in": "r²SCAN+rVV10", "starting_structure": "a measured one from the Crystallography Open Database"}, "values": {"sites": {"Fe": {"isomer_shift_mm_per_s": -0.18, "quadrupole_splitting_mm_per_s": 0.8, "Vzz_1e21_V_per_m2": 4.53, "asymmetry": 0.63, "Vzz_axis": "at 87° to its shortest bond (to N)"}}}, "ground_state": {"method": "r²SCAN+rVV10", "program": "dft", "energy_above_hull_meV_per_atom": 317, "magnetic_order": "none"}, "notes_on_the_results": {"notes": ["By Löwdin's projections, Fe's d orbitals hold 6.78 electrons, and dxy + dx²−y² − (dxz + dyz)/2 − dz² is −0.09, with z along the axis of Vzz. These counts move charge from anions to cations, so they compare only between sites with like neighbours, and to about 0.03 electron. A positive imbalance makes Vzz more positive, but uneven p orbitals, which aren't counted, often outweigh it.", "The remaining notes are on the crystal's structure and ground state.", "Its volume ends 6% smaller than in the measured structure from which it began. The calculation leaves out thermal and zero-point expansion.", "In our tests on crystals of molecules, so narrow a gap in r²SCAN+rVV10 was typically 40 to 50% narrower than HSE06's."]}, "run_times": {"this_property": ["r²SCAN+rVV10 single point with electric field gradients (40 atoms, 100 k-points): 23 s on 16 vCPUs (AMD EPYC).", "r²SCAN+rVV10 single point (40 atoms, 100 k-points): 48 s on 16 vCPUs (Intel Xeon).", "Together these used 19 vCPU-minutes."]}}